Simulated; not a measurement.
{"formula": "Sc2Hf2Co3", "space_group": "R-3m", "property": "orbital make-up of the electronic states", "method": {"name": "r²SCAN, with Löwdin's projections of the states", "program": "our DFT code", "known_error": "In our tests on 61 crystals, our DFT code and VASP agreed within 0.05 eV on a centre and 1 point on a share nine times in ten, but another choice of orbitals often changes a share by 10 to 60% of itself, and typically moves a centre by 0.1 eV, or by 0.3 for an early metal's d and 0.7 for a metal's p."}, "notes": ["Our DFT code projects the states on free atoms' orbitals, made orthogonal by Löwdin's method, and our own script averages over energy, so counts and shares are approximate.", "A shell's centre is the mean energy of the middle 80% of its filled states, over all its element's atoms, and its marks are the means around their 10% and 90% points. Its count includes its share of the bonds, so a formally empty shell has one too.", "Energies are from the Fermi level, and states are counted down to −12 eV, or −17 for Sc 3d and Hf 5d. A shell may have gaps between its marks, so its centre is a mean and needn't be a level. Weight in a distant band can pull a mark far out, and the centre too.", "Densities of states are of both spins, and are converged to about 5%, except beside narrow peaks and in dips. Those at the Fermi level are averaged over about 0.1 eV, so beside a steep edge they take in its tail.", "The rest of the states lies in shells that aren't named, such as most elements' outer s, or in no orbital, as between the atoms. Most metals' empty p shells aren't projected on, so their neighbours' counts and shares take in part of that weight.", "The d shell of Sc is wide enough to take in part of the neighbours' states, so its weight in the filled states and at the Fermi level can be too high.", "These states are calculated without spin–orbit coupling, which would split Hf 5d.", "The remaining notes are on the crystal's structure and ground state.", "r²SCAN puts the magnetic metals Cr, Fe and Co too low in energy beside many of their compounds, so one that has been made can seem unstable, most of all where that element is among its competing phases.", "r²SCAN can give a metal moments that are too large, or that the real one lacks, and can choose the wrong order."], "values": {"filled_shells": {"Sc 3d": {"electrons_per_atom": 1.9, "centre_eV": -2.03, "lower_mark_eV": -3.7, "upper_mark_eV": -0.6}, "Hf 5d": {"electrons_per_atom": 3.1, "centre_eV": -2.1, "lower_mark_eV": -3.6, "upper_mark_eV": -0.6}, "Co 3d": {"electrons_per_atom": 7.9, "centre_eV": -2.06, "lower_mark_eV": -3.1, "upper_mark_eV": -1.2}}, "states_at_the_fermi_level_per_eV_per_atom": 0.46, "mean_states_per_eV_per_atom_in_ranges_from_the_fermi_level": {"−1.5 to 0 eV": 0.94, "−0.3 to 0 eV": 0.36, "0 to 0.3 eV": 0.63, "0 to 1.5 eV": 0.91}, "shares_at_the_fermi_level_percent": {"Hf 5d": 33, "Co 3d": 23, "Sc 3d": 22, "the rest": 23}, "states_at_the_fermi_level_per_eV_per_atom_of_its_element": {"Sc 3d": 0.35, "Hf 5d": 0.53, "Co 3d": 0.24}}, "structure": {"cell": {"a": 4.437, "c": 21.123}, "sites": [["Sc", "6c", 0, 0, 0.377], ["Hf", "6c", 0, 0, 0.1257], ["Co", "3a", 0, 0, 0], ["Co", "6c", 0, 0, 0.2489]], "relaxed_in": "r²SCAN", "starting_structure": "a calculated one from the Alexandria database"}, "ground_state": {"method": "r²SCAN", "program": "our DFT code", "energy_above_hull_meV_per_atom": 152, "magnetic_order": "antiferromagnetic"}, "notes_on_the_results": {"notes": ["Within 1.5 eV of the Fermi level the density of states, per eV and atom and averaged over about 0.1 eV, is highest (1.93) at −1.40 eV. Within 1.5 eV of the Fermi level it is lowest (0.32) at −0.15 eV."]}, "run_times": {"this_property": ["Our DFT code, r²SCAN single point with density of states, 2 runs (14 atoms, 9×9×9 k-mesh, 17×17×17 k-mesh for the density of states, spin-polarised): 3.6 to 4.5 min each on 16 vCPUs (AMD EPYC)."]}}